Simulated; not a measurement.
{"formula": "BaRuP", "space_group": "P4/nmm", "property": "phonon-limited electrical resistivity", "method": {"name": "Harmonic phonons and their coupling to the electrons by linear response in r²SCAN, without spin–orbit coupling, and then the Boltzmann equation, whose result our own script scales to the converged plasma energy", "program": "dft", "known_error": "In our tests it gave 0.35 to 1.6 times the measured resistivities of 37 compounds, and typically 0.85 times."}, "notes": ["The mesh of phonons stands for a supercell 11 Å wide. The electrons' smearing of 0.4 eV, with which the phonons were calculated, can hide a weak charge-density wave. For the sums over the Fermi surface, the phonons and their coupling were interpolated onto a much denser mesh.", "The resistivity that is given without an axis is the inverse of the conductivity's mean over directions, the mean free path is a mean too, and the plasma energy a root mean square.", "In our tests on 20 superconductors, λ in r²SCAN was typically 1.5 times the value inferred from experiment."], "caution": "Some of these results are doubtful; see the notes after them.", "structure": {"origin_choice": 2, "cell": {"a": 4.042, "c": 9.889}, "sites": [["Ba", "2c", 0.25, 0.25, 0.2871], ["Ru", "2a", 0.75, 0.25, 0], ["P", "2c", 0.25, 0.25, 0.8833]], "relaxed_in": "r²SCAN+rVV10", "starting_structure": "a calculated one, made by putting other elements into a structure from the Materials Project or the Crystallography Open Database and relaxing it with the learned potential PET-OMat"}, "values": {"resistivity_300K_microohm_cm": 46, "resistivity_by_axis_300K_microohm_cm": {"a": 39, "c": 72}, "resistivity_rise_300K_percent_per_K": 0.37, "resistivity_77K_microohm_cm": 7.7, "resistivity_of_8nm_wire_along_best_of_three_axes_300K_microohm_cm": 66, "current_weighted_mean_free_path_300K_nm": 7.8, "drude_lifetime_300K_fs": 18, "electronic_thermal_conductivity_by_wiedemann_franz_300K_W_per_m_K": 16, "plasma_energy_eV": 2.4, "plasma_energy_by_axis_eV": {"a": 2.7, "c": 1.7}, "root_mean_square_fermi_speed_1e6_m_per_s": 0.31, "states_of_both_spins_at_fermi_level_per_eV_per_atom": 0.62, "electron_phonon_coupling_lambda": 0.24, "transport_electron_phonon_coupling": 0.26, "phonon_energy_below_which_half_of_the_transport_coupling_lies_meV": 11, "phonon_energy_below_which_half_of_the_resistivity_at_77K_lies_meV": 9.9}, "ground_state": {"method": "r²SCAN+rVV10", "program": "dft", "energy_above_hull_meV_per_atom": 0, "magnetic_order": "none"}, "notes_on_the_results": {"notes": ["The values aren't for the structure given, but for the one to which it relaxes again in r²SCAN without dispersion forces, where its volume is 1.9% larger.", "The density of states is averaged over much less than 0.1 eV, and a mean over that range differs from it.", "In μΩ cm, the resistivity is 1207 times the transport coupling, λ_tr, over the square of the plasma energy in eV, times 0.95 for how fully 300 K excites the phonons, and times 0.89 for the rest: the current favours the states that scatter least, and the bands change within kT of the Fermi level. The rise with temperature and the value at 77 K are by Ziman's formula, which at 77 K lay 10 to 80% above the full Boltzmann equation in our tests.", "The wire is a square one along a, the best of three directions at right angles, whose walls scatter every electron diffusely. Wires in other directions may differ: in our two tests on cubic metals, they gave up to 7% more in NiAl, and about twice as much in ReO₃.", "The mean free path isn't scaled to the converged plasma energy, and its convergence with the mesh for the Fermi surface wasn't checked. With an eighth of the points on the mesh for the Fermi surface, the resistivity comes out 1% higher, and changes by up to 2% along single directions, and the wire's differs by 1%. The full mesh's density of states is within 3% of the converged one. The phonons' own mesh wasn't refined. At q = (0, 0, 0.5), q = (0.5, 0, 0.5) and q = (0.5, 0.5, 0.5) in the reciprocal axes of the cell that is given, where a distortion would double the primitive cell, the phonons are merely interpolated, so an instability there could be missed."]}, "run_times": {"this_property": ["r²SCAN single point (6 atoms, 64 k-points): 7 s on 4 vCPUs (Intel Xeon).", "r²SCAN relaxation (6 atoms, 256 k-points, 5 steps): 25 s on 4 vCPUs (Intel Xeon).", "r²SCAN relaxation (6 atoms, 576 k-points, 3 steps): 16 s on 16 vCPUs (Intel Xeon).", "r²SCAN DFPT electron–phonon coupling with its ground state, Boltzmann resistivity and Eliashberg equations (6 atoms, 216 k-points, 8-point q-mesh, 4,096-point fine k- and q-mesh): 54 min on 16 vCPUs (Intel Xeon).", "Together these used 15 vCPU-hours."]}}